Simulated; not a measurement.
{"formula": "LaRhP", "space_group": "I4_1md", "property": "shifts of the vibrations at Γ with pressure", "method": {"name": "harmonic modes at Γ, from force constants by perturbation theory in r²SCAN, in cells with 2% less and more volume, with the shape and atoms relaxed", "program": "The DFT code, with our own scripts for the modes and their slopes", "known_error": "In our only test on a metal, Sb, the slope was nearly twice the measured one, while in 14 insulators without moments, half of 62 measured slopes, all under 10 cm⁻¹ per GPa, were met within 0.4."}, "notes": ["A Grüneisen parameter is −d ln ν/d ln V, and a slope is that times the frequency over the bulk modulus, both at zero pressure and 0 K.", "In our tests, two codes' Grüneisen parameters differed by up to 0.15 for lines above 170 cm⁻¹, and mostly by up to 0.4 for those from 90 to 150, and none under 90 was compared. For a line near 90 cm⁻¹ that pressure softens fast, they were −5.9 and −4.4.", "In our tests on 20 non-magnetic metals in r²SCAN, 1.5 times the k-points along each axis changed the highest line's Grüneisen parameter by 3% or less in 18, and by 10 and 14% in the other two.", "The k-points can move a metal's low modes far: in our tests a denser mesh raised one by half in one metal, and made a large imaginary one real in another."], "caution": "Some of these results are doubtful; see the notes after them.", "structure": {"cell": {"a": 4.145, "c": 14.354}, "sites": [["La", "4a", 0, 0, 0], ["Rh", "4a", 0, 0, 0.4126], ["P", "4a", 0, 0, 0.5798]], "relaxed_in": "r²SCAN", "starting_structure": "a calculated one from the Materials Project"}, "values": {"highest_mode_slope_cm-1_per_GPa": 4.6, "highest_mode_gruneisen_parameter": 1.81, "least_gruneisen_parameter_of_modes_from_50_cm-1": 1.0, "modes": [{"frequency_cm-1": 83, "symmetry": "E", "allowed_in": "Raman and infrared", "gruneisen_parameter": 2.1, "slope_cm-1_per_GPa": 1.4, "kinetic_energy_and_motion": "La 81%"}, {"frequency_cm-1": 106, "symmetry": "B1", "allowed_in": "Raman", "gruneisen_parameter": 1.6, "slope_cm-1_per_GPa": 1.4, "kinetic_energy_and_motion": "La 68%, Rh 30%"}, {"frequency_cm-1": 112, "symmetry": "E", "allowed_in": "Raman and infrared", "gruneisen_parameter": 1.5, "slope_cm-1_per_GPa": 1.4, "kinetic_energy_and_motion": "Rh 72%, La 23%"}, {"frequency_cm-1": 114, "symmetry": "A1", "allowed_in": "Raman and infrared", "gruneisen_parameter": 2.2, "slope_cm-1_per_GPa": 2.0, "kinetic_energy_and_motion": "La 49%, Rh 45%"}, {"frequency_cm-1": 117, "symmetry": "E", "allowed_in": "Raman and infrared", "gruneisen_parameter": 1.8, "slope_cm-1_per_GPa": 1.8, "kinetic_energy_and_motion": "Rh 63%, La 36%"}, {"frequency_cm-1": 158, "symmetry": "B1", "allowed_in": "Raman", "gruneisen_parameter": 2.0, "slope_cm-1_per_GPa": 2.6, "kinetic_energy_and_motion": "Rh 70%, La 30%"}, {"frequency_cm-1": 209, "symmetry": "E", "allowed_in": "Raman and infrared", "gruneisen_parameter": 1.0, "slope_cm-1_per_GPa": 1.7, "kinetic_energy_and_motion": "P 91%"}, {"frequency_cm-1": 303, "symmetry": "A1", "allowed_in": "Raman and infrared", "gruneisen_parameter": 2.17, "slope_cm-1_per_GPa": 5.3, "kinetic_energy_and_motion": "P 82%, Rh 17%; stretches Rh–P"}, {"frequency_cm-1": 315, "symmetry": "E", "allowed_in": "Raman and infrared", "gruneisen_parameter": 2.29, "slope_cm-1_per_GPa": 5.8, "kinetic_energy_and_motion": "P 84%; stretches Rh–P"}, {"frequency_cm-1": 316, "symmetry": "B1", "allowed_in": "Raman", "gruneisen_parameter": 1.81, "slope_cm-1_per_GPa": 4.6, "kinetic_energy_and_motion": "P 98%; stretches Rh–P"}], "bulk_modulus_GPa": 123, "percent_change_of_axes_for_1_percent_of_volume": {"a": 0.39, "c": 0.22}}, "ground_state": {"method": "r²SCAN", "program": "dft", "energy_above_hull_meV_per_atom": 0, "magnetic_order": "none"}, "notes_on_the_results": {"notes": ["If it's really a metal, free electrons largely hide the infrared lines.", "A separate calculation of its harmonic spectrum, by frozen waves, found no imaginary mode at its own wavevectors."]}, "run_times": {"this_property": ["r²SCAN relaxation in a fixed cell, 5 runs (6 atoms, 800 k-points): from 6 s (3 steps) to 20 s (4 steps) on 16 vCPUs, summing to 57 s.", "r²SCAN DFPT Γ-point phonons with their ground state, 3 runs (6 atoms, 800 k-points): 5.7 to 14 min each on 16 vCPUs (Intel Xeon), summing to 28 min.", "Together these used 7.8 vCPU-hours."]}}